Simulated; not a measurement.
{"formula": "Sr2ZnP2", "space_group": "Cmc2_1", "property": "self-trapping of a carrier as a small polaron", "of": {"carrier": "electron"}, "method": {"name": "r²SCAN+rVV10 supercell at one k-point, searched from several distortions in PBEsol, with the carrier's self-interaction avoided by taking its energy from an orbital of the distorted, neutral cell and its forces from a run with a twentieth of it", "program": "VASP 6.6.1, with our DFT code for the permittivities", "known_error": "In 34 cases in oxides and halides, of which only three were free holes, it agreed with measurement on whether a carrier traps itself."}, "notes": ["A starting distortion around a single atom was calculated for Sr and Zn, and for no other element.", "Only a few of the crystal's bonds and sites were distorted, so a trap elsewhere isn't ruled out.", "The remaining notes are on the crystal's structure and ground state.", "The gap in r²SCAN+rVV10 is typically 20 to 30% too narrow, by our tests."], "structure": {"cell": {"a": 4.197, "b": 16.093, "c": 7.395}, "sites": [["Sr", "4a", 0, 0.0348, 0], ["Sr", "4a", 0, 0.2064, 0.3281], ["Zn", "4a", 0, 0.4054, 0.1412], ["P", "4a", 0, 0.165, 0.7215], ["P", "4a", 0, 0.4385, 0.7982]], "relaxed_in": "r²SCAN+rVV10", "starting_structure": "a calculated one from the Alexandria database"}, "values": {"trapping_energy_eV": 0.0}, "ground_state": {"method": "r²SCAN+rVV10", "program": "our DFT code", "energy_above_hull_meV_per_atom": 0, "magnetic_order": "none"}, "notes_on_the_results": {"notes": ["The supercell has 50 atoms, and its images lie 11.1 Å apart. In that cell, at one mean-value k-point, away from Γ, VASP relaxed four starting distortions with PBEsol, in which none bound the electron, and then the likeliest of them with r²SCAN+rVV10. In r²SCAN+rVV10, at that k-point, the undistorted cell's lowest empty orbital is 45% on Sr, 29% on P and 26% on Zn, counting only what lies within spheres about the atoms, which would miss much of it if it is s-like.", "No self-trapped electron was found. From the likeliest starting structure it spread too far to count as localised in both functionals, even when the forces that it exerts on the atoms were artificially increased. So the trapping energy is given as 0. A large polaron, wider than the cell, isn't ruled out."]}, "run_times": {"this_property": ["Our DFT code, r²SCAN single point, 2 runs (10 atoms): 15 s (160 k-points) and 18 s (48 k-points) on 4 vCPUs (AMD EPYC).", "Our DFT code, r²SCAN single point with band energies, 2 runs (10 atoms, 48 k-points): 11 s (bands at 8 k-points) and 24 s (bands at 66 k-points) on 4 vCPUs (AMD EPYC).", "Our DFT code, r²SCAN DFPT Γ-point phonons, permittivity and Born charges with their ground state (10 atoms, 120 k-points, 540-point k-mesh for the density and further k-points of its own for the field's response): 68 s on 16 vCPUs (AMD EPYC)."]}}